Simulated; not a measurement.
{"formula": "GdPdBi", "space_group": "F-43m", "property": "relaxed structure and ground state", "method": {"name": "rev-vdW-DF2", "program": "VASP 6.6.1", "in_general": "The crystal is relaxed with density functional theory in VASP, a plane-wave PAW code, using rev-vdW-DF2, a nonlocal van der Waals functional, with spin. DFT starts from a learned potential's guess (PET-MAD or PET-OMat) where that lies near the starting structure, and from the starting structure too where the guess goes far. A few collinear magnetic orders are tried wherever a moment survives, and the relaxation keeps the starting symmetry unless such an order lowers it. All this is at 0 K, for perfectly ordered crystals, without zero-point energy, spin–orbit coupling or a Hubbard U. VASP gives the energies, forces and stresses, and our own optimiser moves the atoms and the cell, with the stress corrected for the finite cutoff."}, "caution": "Some of these results are doubtful; see the notes after them.", "values": {"volume_Å3_per_atom": 25.36, "density_g_per_cm3": 10.32, "formation_energy_eV_per_atom": -0.943, "band_gap_eV": 0.0, "magnetic_order": "antiferromagnetic", "net_spin_moment_μB_per_formula_unit": 0.0, "largest_atomic_spin_moment_μB": 6.95}, "structure": {"cell": {"a": 6.726}, "sites": [["Gd", "4a", 0, 0, 0], ["Pd", "4c", 0.25, 0.25, 0.25], ["Bi", "4b", 0.5, 0.5, 0.5]], "relaxed_in": "rev-vdW-DF2", "starting_structure": "a calculated one from the Materials Project", "before_relaxation": {"space_group": "F-43m", "cell": {"a": 6.736}, "sites": [["Gd", "4a", 0, 0, 0], ["Pd", "4c", 0.25, 0.25, 0.25], ["Bi", "4b", 0.5, 0.5, 0.5]]}}, "notes_on_the_results": {"notes": ["Relaxed GdPdBi: space group F-43m, 3 atoms in the primitive cell, 25.36 Å³ per atom, 10.32 g/cm³", "Neighbours: Gd has 4 Pd at 2.91 Å and 6 Bi at 3.36 Å. Pd has 4 Gd at 2.91 Å and 4 Bi at 2.91 Å. Bi has 4 Pd at 2.91 Å and 6 Gd at 3.36 Å.", "Formation energy: −0.943 eV per atom, from hcp Gd (space group P6_3/mmc, antiferromagnetic in rev-vdW-DF2, unlike the real metal), fcc Pd (space group Fm-3m, ferromagnetic in rev-vdW-DF2, unlike the real metal) and rhombohedral Bi (space group R-3m).", "Magnetism: undecided, since the lowest states are too close to rank with confidence. One has a net moment of 7.0 μB per formula unit, and the results here are for another, which is antiferromagnetic, with no net moment. Spins are opposed in half of the Gd–Gd pairs at 4.76 Å and in all at 6.73 Å. The spins form alternating (111) layers, 3.9 Å apart. The moments within atomic spheres, whose radii are about 0.4 of each atom's shortest bond and so grow with it, are Gd ±6.95 μB.", "This is the lowest state found from four collinear starts. On the structure relaxed from parallel spins, rougher runs with fewer k-points give the states these energies in meV per Gd, by the share of Gd–Gd pairs that are opposed: this order (half at 4.76 Å and all at 6.73 Å), −3.2; 2/3 at 4.76 Å and 1/3 at 6.73 Å, −1.2; parallel, 0; 2/3 at 4.76 Å and none at 6.73 Å, +0.3. With the full k-points, and relaxed only where that promised a gain, this state lies 3.6 meV per Gd below parallel spins. This order promised next to none, so its structure is the one to which the parallel start relaxed.", "Band gap (rev-vdW-DF2): none, or under 0.05 eV, as the valence and conduction bands touch or nearly do. They are at most 0.01 eV apart, and the search goes no further. The density of states at the Fermi level, averaged over about 0.1 eV, is 0.02 per eV per atom."]}, "run_times": {"this_calculation": ["VASP, rev-vdW-DF2 single point, 8 runs (spin-polarised): from 26 s (3 atoms, 4×4×4 k-mesh, light settings) to 6.0 min (12 atoms, 128 k-points, light settings) on 16 vCPUs, summing to 16 min.", "The learned potential PET-OMat, finite-difference Hessian to precondition DFT's relaxation, 2 runs (3 atoms): 8 s each on 4 vCPUs (AMD EPYC).", "VASP, rev-vdW-DF2 relaxation, 3 runs (3 atoms, spin-polarised): from 80 s (7×7×7 k-mesh, 2 steps) to 8.1 min (12×12×12 k-mesh, 3 steps) on 16 vCPUs, summing to 12 min.", "VASP, rev-vdW-DF2 single point with band energies (6 atoms, 864 k-points, bands at 383 k-points, spin-polarised): 32 min on 16 vCPUs (Intel Xeon).", "Together these used 16 vCPU-hours."]}}